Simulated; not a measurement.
{"formula": "Zr4Nb2Ge3C3", "space_group": "C2/c", "property": "Bader charges", "method": {"name": "r²SCAN, with Bader's analysis of the density", "program": "our DFT code", "known_error": "In our tests on over 100 crystals, our DFT code's and VASP's mean charges of an element differed by 0.01 e in the median, and by about 0.3 e at most, in perchlorates, where our DFT code's match a calculation with all the electrons."}, "notes": ["A Bader charge is not an oxidation state: in a salt it's usually smaller, and in an alloy it also counts how the atoms share the space.", "Our own script averages the atoms' charges, and gives any maximum of the density on a bond between two like atoms of a non-metal or metalloid to those atoms.", "Electrons between the atoms, as in an electride, count as an atom's unless the density has a maximum there."], "values": {"mean_charges_e": {"Zr": 1.67, "Nb": 1.33, "Ge": -1.07, "C": -2.05}, "mean_basin_volumes_Å3": {"Zr": 13.4, "Nb": 13.6, "Ge": 22.6, "C": 13.3}}, "structure": {"cell": {"a": 9.835, "b": 5.678, "c": 13.896, "beta": 103.74}, "sites": [["Zr", "8f", 0.1161, 0.0802, 0.0973], ["Zr", "8f", 0.2156, 0.0848, 0.4027], ["Nb", "8f", 0.0568, 0.4149, 0.9156], ["Ge", "4e", 0, 0.8764, 0.25], ["Ge", "8f", 0.1459, 0.4392, 0.2492], ["C", "4c", 0.25, 0.25, 0], ["C", "8f", 0.0825, 0.2523, 0.5001]], "relaxed_in": "r²SCAN", "starting_structure": "a calculated one from the Open Quantum Materials Database"}, "ground_state": {"method": "r²SCAN", "program": "our DFT code", "energy_above_hull_meV_per_atom": 36, "magnetic_order": "none"}, "run_times": {"this_property": ["Our DFT code, r²SCAN single point with Bader charges (24 atoms, 243 k-points): 51 s on 16 vCPUs (Intel Xeon)."]}}